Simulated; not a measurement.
{"material": "Fm-3m TiN(100) on Pm-3m Po(100)", "family": "joints between two conductors", "design": {"substrate": "Po", "film": "TiN", "fit": 1}, "method": "One abrupt interface between two stoichiometric slabs in vacuum, at 0 K, with the film strained to the substrate. Indices are on the axes of each space group's standard setting. Each crystal was relaxed beforehand in r²SCAN+rVV10 in VASP. The learned potential PET-MAD ranked its faces and endings, and with D3 chose the arrangement, and but for magnetic metals and some other magnets set the film's thinning and inner displacements and each slab's far face, which DFT holds as they are. r²SCAN+rVV10 in our DFT code (PAW, 480 eV, dipole correction) relaxed up to 6 Å on each side of the interface, and the same atoms of each slab alone, for up to three pairs of endings. The values are those of the pair with the highest work of separation less the cost of its two cuts, which is the potential's less what the bare slabs gain in DFT.", "check_against_measurements": {"summary": "The works were compared with published values for 30 pairs. The 6 pairs of solid elements, whose values rest on estimated surface energies, were 0.27 J/m² off (root mean square), but the 24 of a metal on a carbide, nitride or boride, mostly measured as liquid drops and then raised by 28% (the median by which the solid metals' calculated surface energies exceed their liquids' measured surface tensions), were 1.3 J/m² too high on average, and their differences hardly beat predicting none (1.15 against 1.26 J/m²). The work functions of 41 faces, nearly all of elements, were 0.31 eV off, and 0.11 eV too low on average. Works between other compounds, and the distance, are unchecked. About a fifth of the library was added after this comparison: most of its magnets, ordered alloys and semimetals, every crystal of over 24 atoms, and those with Pr, Nd or a noble gas.", "properties": {"work of separation": {"bar": "missed, with an error in a change of 1.18 J/m², against a bar of 0.45 and 1.44 for predicting no change", "least_change_taken_as_resolved": "1.45 J/m²"}, "contact potential": {"bar": "missed, with an error in a change of 0.41 eV, against a bar of 0.30 and 0.82 for predicting no change", "least_change_taken_as_resolved": "0.45 eV"}}}, "warnings": ["Nothing tests how far the two crystals would react in time, or whether this interface could be grown. Other faces, endings or oxygen contents can give very different values."], "caution": "Some of these results are doubtful; see the notes after them.", "substrate": {"formula": "Po", "space_group": "Pm-3m", "lattice_lengths_A": [3.315, 3.315, 3.315], "face": "(100)", "cells_in_the_ending": 1, "outer_planes_before_relaxing": "Po, Po at 3.3 Å", "bare_work_function_eV": 4.57}, "film": {"formula": "TiN", "space_group": "Fm-3m", "lattice_lengths_A": [4.233, 4.233, 4.233], "face": "(100)", "cells_in_the_ending": 1, "outer_planes_before_relaxing": "TiN, TiN at 2.1 Å", "on_the_relaxed_bare_face": "each element's outermost atom lies at a depth of 0.0 Å for N and 0.2 Å for Ti", "note": "The lattice lengths are the unstrained crystal's, and the bare levels the strained film's.", "bare_work_function_eV": 2.85}, "fit": "5 cells of TiN(100) on 4 of Po(100), with [031] along [010], in 44.0 Å² and 76 atoms; the film is strained by −0.9% and −0.9% in the plane and +0.5% along its normal", "values": {"work_of_separation_J_per_m2": 1.17, "shortest_distance_across_A": 3.01, "contact_potential_eV": -1.73}, "standard_errors": {}, "definitions": {"work_of_separation_J_per_m2": "The energy to part the interface into two relaxed slabs, with the film still strained.", "shortest_distance_across_A": "The shortest distance between an atom of the substrate and one of the film.", "contact_potential_eV": "The film's work function less the substrate's, on the bare faces that join."}, "search": ["the learned potential PET-MAD, with D3's dispersion, relaxed 32 placings, and has a work of separation of 1.18 J/m² for this one", "TiN ends, before relaxing and in one cell of its face, in TiN, TiN at 2.1 Å"], "other_endings": [], "bonding": "shortest distance across 3.01 Å (Ti–Po, the film's atom first); contacts within 1.17 times their covalent radii and 0.7 Å of both atoms' shortest: Ti–Po 9.1 per nm² at 3.01 Å", "structure": {"cell_A": [[6.63, 0.0, 0.0], [0.0, 6.63, 0.0], [0.0, 0.0, 38.4]], "symbols": "Po Po Po Po Po Po Po Po Po Po Po Po Po Po Po Po Ti N Ti N Ti N Ti N Ti N Ti N Ti N Ti N Ti N Ti N Ti N Ti N Ti N Ti N Ti N Ti N Ti N Ti N Ti N Ti N Ti N Ti N Ti N Ti N Ti N Ti N Ti N Ti N Ti N Ti N", "substrate_atoms": 16, "positions_from_the_learned_potential_A": [[6.62, 6.59, 7.36], [0.0, 6.61, 10.79], [0.03, 6.61, 13.86], [0.51, 6.18, 17.41], [6.62, 3.28, 7.36], [0.0, 3.3, 10.79], [6.63, 3.29, 13.86], [6.18, 2.56, 17.41], [3.3, 6.59, 7.36], [3.32, 6.61, 10.79], [3.34, 0.03, 13.86], [3.59, 0.81, 17.41], [3.3, 3.28, 7.36], [3.32, 3.3, 10.79], [3.31, 3.35, 13.86], [2.68, 3.85, 17.42], [2.9, 5.67, 30.85], [3.57, 1.03, 31.04], [3.56, 1.03, 28.84], [2.9, 5.67, 28.86], [2.9, 5.67, 26.76], [3.57, 1.03, 26.73], [3.56, 1.03, 24.59], [2.9, 5.67, 24.64], [2.89, 5.67, 22.51], [3.56, 1.02, 22.48], [3.56, 1.01, 20.4], [2.9, 5.67, 20.39], [4.23, 3.01, 30.85], [4.89, 5.01, 31.04], [4.89, 5.0, 28.84], [4.23, 3.02, 28.86], [4.23, 3.02, 26.76], [4.89, 5.01, 26.73], [4.89, 5.0, 24.59], [4.23, 3.01, 24.64], [4.22, 3.0, 22.51], [4.89, 5.0, 22.49], [4.89, 5.0, 20.49], [4.23, 3.02, 20.39], [0.25, 4.34, 30.85], [0.92, 6.33, 31.04], [0.91, 6.33, 28.84], [0.25, 4.34, 28.86], [0.25, 4.34, 26.76], [0.91, 6.33, 26.73], [0.91, 6.33, 24.59], [0.25, 4.34, 24.64], [0.26, 4.33, 22.51], [0.91, 6.33, 22.48], [0.89, 6.33, 20.4], [0.25, 4.34, 20.38], [1.58, 1.69, 30.85], [2.24, 3.68, 31.04], [2.24, 3.68, 28.84], [1.58, 1.69, 28.86], [1.58, 1.69, 26.76], [2.24, 3.68, 26.73], [2.23, 3.68, 24.59], [1.57, 1.69, 24.64], [1.57, 1.69, 22.5], [2.24, 3.68, 22.48], [2.25, 3.68, 20.39], [1.57, 1.69, 20.36], [5.56, 0.36, 30.85], [6.22, 2.35, 31.04], [6.22, 2.35, 28.84], [5.55, 0.36, 28.86], [5.55, 0.36, 26.76], [6.22, 2.35, 26.73], [6.22, 2.35, 24.59], [5.55, 0.36, 24.64], [5.55, 0.37, 22.51], [6.22, 2.35, 22.48], [6.21, 2.37, 20.4], [5.55, 0.36, 20.39]], "relaxed_positions_A": [[6.62, 6.59, 7.36], [0.0, 6.61, 10.79], [0.02, 6.62, 13.85], [0.55, 6.23, 17.45], [6.62, 3.28, 7.36], [0.0, 3.3, 10.79], [6.64, 3.3, 13.85], [6.1, 2.73, 17.45], [3.3, 6.59, 7.36], [3.32, 6.61, 10.79], [3.33, -0.01, 13.85], [3.67, 0.67, 17.45], [3.3, 3.28, 7.36], [3.32, 3.3, 10.79], [3.32, 3.31, 13.85], [2.59, 3.79, 17.45], [2.9, 5.67, 30.89], [3.56, 1.03, 31.09], [3.56, 1.03, 28.88], [2.9, 5.67, 28.9], [2.9, 5.67, 26.8], [3.56, 1.03, 26.77], [3.56, 1.03, 24.64], [2.9, 5.67, 24.69], [2.89, 5.67, 22.56], [3.56, 1.02, 22.52], [3.56, 1.01, 20.44], [2.9, 5.67, 20.46], [4.23, 3.01, 30.89], [4.89, 5.01, 31.09], [4.89, 5.0, 28.88], [4.23, 3.02, 28.9], [4.22, 3.02, 26.8], [4.89, 5.01, 26.77], [4.89, 5.0, 24.63], [4.23, 3.02, 24.69], [4.22, 3.0, 22.56], [4.89, 5.01, 22.51], [4.89, 5.0, 20.51], [4.23, 3.01, 20.46], [0.25, 4.34, 30.89], [0.91, 6.33, 31.09], [0.91, 6.33, 28.88], [0.25, 4.34, 28.9], [0.25, 4.34, 26.8], [0.91, 6.33, 26.77], [0.91, 6.33, 24.64], [0.25, 4.34, 24.69], [0.26, 4.34, 22.56], [0.91, 6.33, 22.52], [0.89, 6.33, 20.44], [0.25, 4.34, 20.46], [1.57, 1.69, 30.89], [2.24, 3.68, 31.09], [2.24, 3.68, 28.88], [1.57, 1.69, 28.9], [1.57, 1.69, 26.8], [2.24, 3.68, 26.77], [2.24, 3.68, 24.64], [1.57, 1.69, 24.68], [1.57, 1.69, 22.55], [2.24, 3.68, 22.52], [2.25, 3.68, 20.44], [1.57, 1.69, 20.44], [5.55, 0.36, 30.89], [6.22, 2.35, 31.09], [6.21, 2.35, 28.88], [5.55, 0.36, 28.9], [5.55, 0.36, 26.8], [6.22, 2.35, 26.77], [6.22, 2.35, 24.64], [5.55, 0.36, 24.69], [5.56, 0.38, 22.56], [6.21, 2.36, 22.52], [6.21, 2.37, 20.44], [5.55, 0.37, 20.46]], "largest_force_eV_per_A": 0.065}, "notes_on_the_results": {"warnings": ["In the joined cell, through much of the slab of Po, some distances between neighbours have changed by about 0.3 Å beyond any strain, so it may no longer have the structure that is named."]}, "run_times": ["structure search with the learned potential PET-MAD and D3 (76 atoms): 116 s on 16 vCPUs (AMD EPYC).", "r²SCAN+rVV10 relaxation of a slab in our DFT code, 2 runs (16 to 76 atoms): 84 to 786 s each on 16 vCPUs (AMD EPYC).", "r²SCAN+rVV10 single point of a slab in our DFT code, 2 runs (16 to 76 atoms): 33 to 531 s each on 16 vCPUs (AMD EPYC, Intel Xeon).", "r²SCAN+rVV10 relaxation of a slab in our DFT code (60 atoms): 67 s on 16 vCPUs (AMD EPYC).", "r²SCAN+rVV10 single point of a slab in our DFT code (60 atoms): 52 s on 16 vCPUs (AMD EPYC)."]}